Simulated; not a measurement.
{"formula": "MgPd2PtO6", "space_group": "Cmmm", "property": "refractive index and optical absorption", "method": {"name": "r²SCAN by independent particles, moved to HSE06's gap, without excitons, local fields, phonons or spin–orbit coupling", "program": "dft"}, "notes": ["Optical spectrum by independent particles, in the DFT code with r²SCAN, without excitons, local fields, phonons or spin–orbit coupling. Every transition is moved up by 0.41 eV, which makes the least direct gap 0.48 eV, as in HSE06. That is also its band gap.", "Coordinates of k are in the reciprocal axes of the conventional cell."], "caution": "Some of these results are doubtful; see the notes after them.", "values": {"refractive_index_at_589_nm": null, "onset_of_direct_absorption_at_1_per_μm_eV": null}, "structure": {"cell": {"a": 7.094, "b": 9.887, "c": 3.153}, "sites": [["Mg", "2a", 0, 0, 0], ["Pd", "4f", 0.25, 0.25, 0.5], ["Pt", "2b", 0.5, 0, 0], ["O", "4j", 0, 0.149, 0.5], ["O", "8p", 0.2101, 0.3737, 0]], "relaxed_in": "r²SCAN", "starting_structure": "a calculated one from the Open Quantum Materials Database"}, "ground_state": {"method": "r²SCAN", "program": "dft", "energy_above_hull_meV_per_atom": 39, "magnetic_order": "none"}, "notes_on_the_results": {"notes": ["The unshifted direct gap is under 0.15 eV. The dipoles grow as one over that gap, and a shift doesn't shrink them, so the absorption near the edge can be far too high. So none of the figures in these notes is given as a value.", "The transition across r²SCAN's least direct gap, at a point near k = (0, 0.42, 0.5), is forbidden or nearly so: its Kane energy 2|p|²/m is under 0.01 eV. The first one at that point whose mean Kane energy is 1 eV or more lies 1.99 eV higher.", "Averaged over polarisations, absorption reaches 1 per μm (10⁴ cm⁻¹) at 0.48 eV, which is at the band gap of 0.48 eV, and 10 per μm at 1.03 eV. At 589 nm (2.10 eV) it is 36 per μm.", "Some polarisation reaches 1 per μm at 0.48 eV, and at 0.58 eV all of them do, a spread of 0.09 eV. By axis, it is first reached at 0.48 eV along a, 0.58 eV along b and 0.49 eV along c.", "Up to 7 eV, the mean ε₂ has 5 peaks, of which the lowest in energy and the most prominent are 10 at 1.1 eV, 16 at 1.9 eV, 17 at 2.4 eV and 11 at 3.8 eV.", "With the ions held, the mean permittivity is 17.02 in the static limit, for a long-wave index of 4.13 and a birefringence of 1.294. At 589 nm the mean refractive index is 3.79 (3.27 along a, 4.95 along b and 2.98 along c), with a birefringence of 1.969. That photon's energy lies above the direct gap, so the index there is the real part of a complex one, and can change fast with the wavelength. The mean index doesn't rise from 656 nm to 486, where it is 4.08 and 3.35, so it has no Abbe number.", "Sunlight (AM1.5G) offers 66.8 mA/cm² above the band gap of 0.48 eV, of which a film 500 nm thick on a mirror, with no reflection at its front, absorbs 66.4. With only the radiative loss of a perfect absorber with that gap, the film's efficiency would be 14.0%.", "The shift exceeds the gap that it corrects, so the strength of the absorption near the edge is uncertain. If p, d or f levels of Pt form a band edge, spin–orbit coupling mixes them, which can brighten a weak or forbidden transition, though not one that parity forbids, and can shrink the spread between polarisations.", "The remaining notes are on the crystal's structure and ground state.", "In r²SCAN, a gap as narrow as this crystal's is often half the real one, or less."], "on_the_method": {"known_error": "Our tests don't cover a spectrum that fails its checks."}}, "run_times": {"this_property": ["HSE06 single point with band energies, 2 runs (10 atoms, 150 k-points): 25 s (bands at 5 k-points) and 31 s (bands at 4 k-points) on 16 vCPUs (AMD EPYC).", "HSE06 single point (10 atoms, 150 k-points): 41 s on 16 vCPUs (AMD EPYC).", "r²SCAN single point with independent-particle optics, 2 runs (10 atoms, 504 k-points): 26 s (1 k-point for the optics, 27 empty bands) and 22 min (42 empty bands) on 4 vCPUs (AMD EPYC).", "Together these used 2.0 vCPU-hours."]}}